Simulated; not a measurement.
{"formula": "NiPd5P", "space_group": "P4/mmm", "property": "orbital make-up of the electronic states", "method": {"name": "r²SCAN, with Löwdin's projections of the states", "program": "our DFT code", "known_error": "In our tests on 61 crystals, our DFT code and VASP agreed within 0.05 eV on a centre and 1 point on a share nine times in ten, but another choice of orbitals often changes a share by 10 to 60% of itself, and typically moves a centre by 0.1 eV, or by 0.3 for an early metal's d and 0.7 for a metal's p."}, "notes": ["Our DFT code projects the states on free atoms' orbitals, made orthogonal by Löwdin's method, and our own script averages over energy, so counts and shares are approximate.", "The remaining notes are on the crystal's structure and ground state.", "r²SCAN can give a metal moments that are too large, or that the real one lacks, and can choose the wrong order."], "caution": "The crystal's structure or ground state is in some doubt; see the notes after the results.", "structure": {"cell": {"a": 3.889, "c": 6.742}, "sites": [["Ni", "1a", 0, 0, 0], ["Pd", "1c", 0.5, 0.5, 0], ["Pd", "4i", 0, 0.5, 0.2902], ["P", "1d", 0.5, 0.5, 0.5]], "relaxed_in": "r²SCAN", "starting_structure": "a calculated one from the Open Quantum Materials Database"}, "values": {"filled_shells": null, "shares_at_the_fermi_level_percent": null}, "ground_state": {"method": "r²SCAN", "program": "our DFT code", "energy_above_hull_meV_per_atom": 44, "magnetic_order": "antiferromagnetic"}, "notes_on_the_results": {"notes": ["A run for this analysis departs from the ground state's: a moment differs by 0.20 μB. So one of the two isn't converged, or they are in different states. For that reason its figures, which follow, don't count as the crystal's values. Filled states per atom, of the shells that this analysis covers, with their centre, and in brackets their mean energies around the 10% and the 90% mark: Ni 3d, 8.6 electrons at −2.02 eV (−3.90 to −0.47); Pd 4d, 9.2 electrons at −3.06 eV (−5.23 to −1.09); P 3p, 3.4 electrons at −5.54 eV (−6.94 to −1.47). Energies are from the Fermi level, and states are counted down to −12 eV, or −17 for P 3p. A shell may have gaps between its marks, and a little weight in a distant band can pull either one far out.", "A run for this analysis departs from the ground state's: a moment differs by 0.20 μB. So one of the two isn't converged, or they are in different states. For that reason its figures, which follow, don't count as the crystal's values. States at the Fermi level, per eV and per atom of each element: Ni 3d 1.204, Pd 4d 0.170 and P 3p 0.173. So the states there are 47% Ni 3d, 33% Pd 4d, 7% P 3p and 13% in other orbitals. All the states, of both spins, per eV and atom: 0.367 at the Fermi level. Below it they average 0.568 over 0.3 eV and 1.125 over 1.5 eV, and above it 0.756 and 0.410. Averaged over about 0.1 eV, the curve that gives those means has 0.727 at its own Fermi level, so the figures at the Fermi level depend much on how the states are smeared and sampled. Within 1.5 eV of the Fermi level, and averaged over about 0.1 eV, that density is highest (1.87) at the lower end of that range. It is lowest (0.23) at +1.30 eV.", "The remaining notes are on the crystal's structure and ground state.", "In its magnetic order, a distortion strains the crystal by up to 0.8% and shifts atoms by up to 0.01 Å, which is averaged out in the structure that is given."]}, "run_times": {"this_property": ["Our DFT code, r²SCAN single point with density of states, 2 runs (14 atoms, 1,700-point k-mesh for the density of states, spin-polarised): 1.7 min (324 k-points) and 2.2 min (896 k-points) on 16 vCPUs (AMD EPYC)."]}}